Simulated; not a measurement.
{"formula": "V5Mn6Al", "space_group": "Immm", "property": "orbital make-up of the electronic states", "method": {"name": "r²SCAN, with Löwdin's projections of the states", "program": "our DFT code", "known_error": "In our tests on 61 crystals, our DFT code and VASP agreed within 0.05 eV on a centre and 1 point on a share nine times in ten, but another choice of orbitals often changes a share by 10 to 60% of itself, and typically moves a centre by 0.1 eV, or by 0.3 for an early metal's d and 0.7 for a metal's p."}, "notes": ["Our DFT code projects the states on free atoms' orbitals, made orthogonal by Löwdin's method, and our own script averages over energy, so counts and shares are approximate.", "A shell's centre is the mean energy of the middle 80% of its filled states, over all its element's atoms, and its marks are the means around their 10% and 90% points. Its count includes its share of the bonds, so a formally empty shell has one too.", "Energies are from the Fermi level, and states are counted down to −12 eV, or −17 for V 3d and Al 3p. A shell may have gaps between its marks, so its centre is a mean and needn't be a level. Weight in a distant band can pull a mark far out, and the centre too.", "Densities of states are of both spins, and are converged to about 5%, except beside narrow peaks and in dips. Those at the Fermi level are averaged over about 0.1 eV, so beside a steep edge they take in its tail.", "The rest of the states lies in shells that aren't named, such as most elements' outer s, or in no orbital, as between the atoms. Most metals' empty p shells aren't projected on, so their neighbours' counts and shares take in part of that weight.", "The remaining notes are on the crystal's structure and ground state.", "r²SCAN can give a metal moments that are too large, or that the real one lacks, and can choose the wrong order.", "r²SCAN's large moments on V made several metals' volumes over 5% too large in our tests."], "structure": {"cell": {"a": 4.221, "b": 5.979, "c": 12.67}, "sites": [["V", "2a", 0, 0, 0], ["V", "4i", 0, 0, 0.339], ["V", "4j", 0.5, 0, 0.1681], ["Mn", "4h", 0, 0.2571, 0.5], ["Mn", "8l", 0, 0.2476, 0.1683], ["Al", "2d", 0.5, 0, 0.5]], "relaxed_in": "r²SCAN", "starting_structure": "a calculated one from the Alexandria database"}, "values": {"filled_shells": {"V 3d": {"electrons_per_atom": 3.9, "centre_eV": -1.92, "lower_mark_eV": -3.7, "upper_mark_eV": -0.6}, "Mn 3d": {"electrons_per_atom": 5.8, "centre_eV": -2.48, "lower_mark_eV": -3.8, "upper_mark_eV": -1.0}, "Al 3p": {"electrons_per_atom": 2.8, "centre_eV": -3.23, "lower_mark_eV": -5.5, "upper_mark_eV": -0.8}}, "states_at_the_fermi_level_per_eV_per_atom": 0.45, "mean_states_per_eV_per_atom_in_ranges_from_the_fermi_level": {"−1.5 to 0 eV": 0.92, "−0.3 to 0 eV": 0.53, "0 to 0.3 eV": 0.36, "0 to 1.5 eV": 0.68}, "shares_at_the_fermi_level_percent": {"Mn 3d": 41, "V 3d": 31, "Al 3p": 7, "the rest": 22}, "states_at_the_fermi_level_per_eV_per_atom_of_its_element": {"V 3d": 0.34, "Mn 3d": 0.37, "Al 3p": 0.36}}, "ground_state": {"method": "r²SCAN", "program": "our DFT code", "energy_above_hull_meV_per_atom": 0, "magnetic_order": "ferrimagnetic"}, "notes_on_the_results": {"notes": ["Within 1.5 eV of the Fermi level the density of states, per eV and atom and averaged over about 0.1 eV, is highest (1.46) at the upper end of that range. Within 1.5 eV of the Fermi level it is lowest (0.31) at +0.40 eV."]}, "run_times": {"this_property": ["Our DFT code, r²SCAN single point with density of states (12 atoms, 9×9×9 k-mesh, 16×16×16 k-mesh for the density of states, spin-polarised): 2.2 min on 16 vCPUs (AMD EPYC)."]}}